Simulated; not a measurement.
{"formula": "Zr2VZnN", "space_group": "P4/mmm", "property": "electric field gradients and quadrupole couplings", "method": {"name": "r²SCAN", "program": "dft", "known_error": "In our tests on 74 crystals, none a known magnet or with a U, 83 quadrupole couplings lay typically 10% from the measured ones, but small ones can be far off, and in four salts with nearly degenerate d orbitals Fe's Mössbauer splittings were mostly 1.6 to 3 times too large."}, "notes": ["The gradients are for atoms at rest. Vzz is the tensor's principal value of largest size. A coupling is the size of eQVzz/h, for the isotope's tabulated quadrupole moment Q (Stone, IAEA, INDC(NDS)-0833, 2021).", "The gradients are those of the magnetic state, whose order, uneven filling of the orbitals or slight distortion can give a site a gradient or an asymmetry that the structure's symmetry forbids. Where it makes a site's atoms differ, the largest is given. An NQR line leaves out the hyperfine field of that order, which would split it."], "caution": "Some of these results are doubtful; see the notes after them.", "values": {"sites": {"Zr": {"Vzz_1e21_V_per_m2": -12.2, "asymmetry": 0.48, "isotope": "91Zr", "quadrupole_coupling_size_MHz": 52.0, "highest_NQR_line_MHz": 15.0}, "V": {"Vzz_1e21_V_per_m2": -11.8, "asymmetry": 0.0, "Vzz_axis": "along c (towards a neighbouring N)", "isotope": "51V", "quadrupole_coupling_size_MHz": 14.8, "highest_NQR_line_MHz": 3.18}, "Zn": {"Vzz_1e21_V_per_m2": -0.7, "asymmetry": 0.0, "isotope": "67Zn", "quadrupole_coupling_size_MHz": 2.06, "highest_NQR_line_MHz": 0.619}, "N": {"Vzz_1e21_V_per_m2": -1.63, "asymmetry": 0.0, "isotope": "14N", "quadrupole_coupling_size_MHz": 0.805, "highest_NQR_line_MHz": 0.604}}}, "structure": {"cell": {"a": 4.486, "c": 3.902}, "sites": [["Zr", "2e", 0, 0.5, 0.5], ["V", "1a", 0, 0, 0], ["Zn", "1c", 0.5, 0.5, 0], ["N", "1b", 0, 0, 0.5]], "relaxed_in": "r²SCAN", "starting_structure": "a calculated one from the Alexandria database"}, "ground_state": {"method": "r²SCAN", "program": "dft", "energy_above_hull_meV_per_atom": 45, "magnetic_order": "antiferromagnetic"}, "notes_on_the_results": {"notes": ["By Löwdin's projections, V's d orbitals hold 3.86 electrons, and dxy + dx²−y² − (dxz + dyz)/2 − dz² is +0.03, with z along the axis of Vzz. These counts move charge from anions to cations, so they compare only between sites with like neighbours, and to about 0.03 electron. A positive imbalance makes Vzz more positive, but uneven p orbitals, which aren't counted, often outweigh it.", "At Zr, Zn and N, a coarser mesh of k-points may change the gradient by up to a quarter, or by 0.04 × 10²¹ V/m² where it is small.", "The remaining notes are on the crystal's structure and ground state.", "Only some starts reach its moments, and DFT often gives such a metal moments that the real one lacks, so this one's may not be real.", "The ground state's bands, in r²SCAN, touch or overlap only slightly, and that functional can close a real gap."]}, "run_times": {"this_property": ["r²SCAN single point with electric field gradients, 2 runs (10 atoms, spin-polarised): 28 s (1,152 k-points) and 32 s (2,592 k-points) on 16 vCPUs (Intel Xeon).", "r²SCAN single point (10 atoms, 576 k-points, spin-polarised): 11 s on 16 vCPUs (Intel Xeon).", "Together these used 19 vCPU-minutes."]}}